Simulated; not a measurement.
{"step": "MeCpH* → (MeCp)* + H*", "abbreviations": {"MeCpH": "1-methylcyclopentadiene, C6H8", "MeCp": "methylcyclopentadienyl, C6H7"}, "face": "Ir(111)", "about": "Part of a network of reactions for the thermal atomic layer deposition of Ir on itself. The slab was cut from the crystal at rev-vdW-DF2's lattice (a = 3.859 Å), and is 11.1 Å thick, with its lowest 67% of atoms held. In rev-vdW-DF2's tests of this slab with Cl, CO and an adatom, a finer k-mesh than the energies' moved an energy of adsorption by up to 0.02 eV (1.0%), a wider cell (where the site was the same) by 0.05 eV (2.3%), and more held layers by 0.06 eV (2.9%), where the percentages are of those energies' mean size.", "method": "Plane-wave PAW DFT in our DFT code. rev-vdW-DF2 made the structures and vibrations, from starts that learned potentials proposed, and r²SCAN+rVV10, optB88-vdW and RPBE are single points on those structures. optB88-vdW is close kin to rev-vdW-DF2, so their agreement shows little, and RPBE has no dispersion, so it binds large fragments too weakly. A star marks what is adsorbed. Each fragment is alone in its cell on a clean face, where a film that grows is crowded and rough. Energies are electronic, with no zero-point energy unless they say so. The slab is Ir96, with its lowest 64 atoms held, in a cell of 1.03 nm² by 27.5 Å, with a dipole correction. Its k-mesh is 2×2 shifted for structures and 3×3 shifted for energies, which are extrapolated from a Gaussian smearing of 0.2 eV. Each energy had a search for lower electronic states. rev-vdW-DF2's also tested for a magnet, and the other methods have spin only where it found one. Wavenumbers are with the slab held still, so by the reduced mass the stretch of a bond to one of its atoms is too low, by up to about half where that atom is much the lighter. Reactants and products are each at their lowest found, and apart, from runs that aren't among those timed here. Free molecules and solids were relaxed in rev-vdW-DF2 too, in cells and meshes of their own, and each method has one cutoff for them and the slab. Atoms count as bonded within 1.22 times the sum of their covalent radii plus 0.1 Å, and hollows of different stacking aren't told apart.", "search": "The learned potential PET-MAD began 18 scans and 40 guesses with the bonds half made, and refined the lowest, which it also tried at 24 other places. DFT tried 3 of the lowest paths, and a lower one may exist. Moves between sites and conformers are taken to be faster than the step. One calculator jumped between all these structures, which is the likely cause of any warning on its trajectory's energy.", "known_errors": ["Against 15 barriers of small molecules on Ru, Rh, Ir and NiAl, derived from measurements (three are those of functionals that match molecular beams, one of them RPBE), the mean absolute error was 0.41 eV (46% of the mean size) in rev-vdW-DF2, 0.50 (55%) in r²SCAN+rVV10, 0.35 (39%) in optB88-vdW and 0.16 (18%) in RPBE. On average rev-vdW-DF2 put the 7 from the gas 0.56 eV (77%) too low, the 5 splittings on the surface 0.29 eV (31%) too low and the 3 recombinations 0.28 eV (22%) too high. In rev-vdW-DF2, 29 differences between them of over 0.2 eV (0.87 on average) were 58% off, and 86% had the right sign. So rev-vdW-DF2 missed our pass mark (0.2 eV and 25%, with differences under 50% off and 85% right in sign). RPBE met it. Trends between faces are barely tested. No measured case had a halogen, a precursor or a large ligand, or was on Mo or a silicide.", "A random 162 steps were searched again on PET-MAD alone, about three times as hard and from another seed. In rev-vdW-DF2 its top was over 0.1 eV lower (about 14% of a typical barrier) in 24, and that much higher in 11. Only 10 of the lower ones were converged saddles that lead to the products, and those were at most 0.5 eV lower.", "As a test of the program alone, VASP made r²SCAN+rVV10 single points on the same structures for 1099 steps of smaller fragments without spin. Its barriers differed from our DFT code's by a mean 0.004 eV (0.6% of their mean size), and by at most 0.03."], "outcome": "The top is a saddle that was converged on DFT's forces, with a negative curvature along its mode. DFT relaxations from its two sides gave the structures before and after it. Those could stop at 0.05 eV/Å, so either may be a shelf and no true minimum.", "top_above_the_reactants_eV": {"rev-vdW-DF2": 0.58, "r²SCAN+rVV10": 0.53, "optB88-vdW": 0.69, "RPBE": 0.66, "range": "0.16 eV, 26% of their mean size (0.16 eV without RPBE)"}, "top_above_the_free_molecule_eV": {"rev-vdW-DF2": -1.93, "r²SCAN+rVV10": -2.4, "optB88-vdW": -1.7, "RPBE": -0.13, "range": "2.27 eV, 147% of their mean size (0.70 eV without RPBE)", "signs": "agree"}, "reaction_energy_eV": {"rev-vdW-DF2": -0.37, "r²SCAN+rVV10": -0.45, "optB88-vdW": -0.31, "RPBE": -0.28, "range": "0.17 eV, 48% of their mean size (0.14 eV without RPBE)", "signs": "agree"}, "rates": {"about": "By transition-state theory, at kT/h over the highest in free energy of the top and the two sides, with no tunnelling, diffusion or count of equivalent paths. Where two fragments meet, a constant is per site, and is to be multiplied by both coverages. The adsorbate's atoms vibrate harmonically on a rigid slab, with imaginary modes and those under 50 cm⁻¹ raised to that, which understates the entropy of what is loosely bound.", "°C": [200, 300, 400], "forward": {"rev-vdW-DF2_zero_point_change_to_the_top_eV": -0.12, "rev-vdW-DF2_prefactor_over_the_top_at_300_°C_per_s": "8.9e+12", "log10_rate_constant_per_s": {"rev-vdW-DF2": [8.0, 8.9, 9.6], "r²SCAN+rVV10": [8.6, 9.4, 10.0], "optB88-vdW": [6.8, 8.0, 8.8], "RPBE": [7.2, 8.2, 9.0], "range": [1.8, 1.4, 1.2], "range_without_RPBE": [1.8, 1.4, 1.2]}}, "backward": {"rev-vdW-DF2_zero_point_change_to_the_top_eV": -0.02, "rev-vdW-DF2_prefactor_over_the_top_at_300_°C_per_s": "7.0e+12", "log10_rate_constant_per_s": {"rev-vdW-DF2": [2.9, 4.7, 5.9], "r²SCAN+rVV10": [2.6, 4.4, 5.7], "optB88-vdW": [2.4, 4.3, 5.5], "RPBE": [3.1, 4.8, 6.0], "range": [0.7, 0.5, 0.5], "range_without_RPBE": [0.5, 0.4, 0.4]}}, "from_the_gas": {"about": "Of an ideal gas that is trapped at every collision, and then either leaves or takes this step, on 15 sites a nm².", "collisions_per_site_and_s_at_10_Pa": [9000.0, 8200.0, 7600.0], "log10_chance_per_collision": {"rev-vdW-DF2": [0.0, 0.0, 0.0], "r²SCAN+rVV10": [0.0, 0.0, 0.0], "optB88-vdW": [0.0, 0.0, 0.0], "RPBE": [-4.1, -4.4, -4.6], "range": [4.1, 4.4, 4.6], "range_without_RPBE": [0.0, 0.0, 0.0]}}}, "in_rev-vdW-DF2": {"apart": {"MeCpH*": "C to 1 Ir (×4)", "(MeCp)*": "C to 1 Ir (×5)", "H*": "H to 1 Ir"}, "along_the_path": {"before": {"eV_against_the_top_on_the_structures_mesh": -0.24, "parting_C12–H13_Å": 1.13, "bonded": "C to 1 Ir (×4)"}, "top": {"eV_against_the_top_on_the_structures_mesh": 0.0, "parting_C12–H13_Å": 1.46, "bonded": "C to 1 Ir (×5); H to 1 Ir"}, "after": {"eV_against_the_top_on_the_structures_mesh": -0.73, "parting_C12–H13_Å": 2.6, "bonded": "C to 1 Ir (×5); H to 3 Ir"}}, "at_the_top": {"bonds_to_the_slab_Å": {"C5–Ir(s)": [2.17], "C6–Ir(s)": [2.2], "C8–Ir(s)": [2.19], "C10–Ir(s)": [2.15], "C12–Ir(s)": [2.29], "H13–Ir(s)": [1.64]}, "own_bonds_Å": {"C1–C5": 1.5, "C5–C6": 1.45, "C6–C8": 1.49, "C8–C10": 1.44, "C5–C12": 1.52, "C10–C12": 1.5}, "bader_charge_e": -0.0, "bader_charges_e": {"C1": 0.03, "C5": -0.05, "C6": -0.09, "C8": -0.09, "C10": -0.08, "C12": -0.08}, "work_function_eV": {"clean": 5.75, "with_it": 4.36}, "d_band_centre_of_the_bonded_atoms_when_clean_eV": -2.13, "largest_move_of_a_slab_atom_Å": 0.21, "wavenumbers_cm-1": "714i 105 141 150 212 259 306 352 370 423 445 575 615 683 739 828 831 851 908 919 953 982 1008 1042 1118 1125 1195 1217 1280 1312 1356 1364 1413 1420 2031 2891 2898 2942 3011 3074 3077 3092", "structure_Å": "C1 0.00 0.00 3.02; H2 -1.04 -0.33 2.92; H3 0.21 0.18 4.09; H4 0.65 -0.83 2.68; C5 0.26 1.26 2.25; C6 -0.68 2.37 2.20; H7 -1.69 2.30 2.61; C8 0.07 3.65 2.18; H9 -0.35 4.57 2.58; C10 1.49 3.35 2.18; H11 2.23 4.01 2.61; C12 1.65 1.86 2.27; H13 2.77 1.15 1.67; H14 2.21 1.55 3.18; Ir(s) -0.47 1.44 0.21; Ir(s) 0.93 3.87 0.17; Ir(s) 2.32 1.45 0.12"}}, "notes": ["No barrier was sought between the gas and its adsorbed state."], "run_times": ["a search for a fragment's poses with the learned potential PET-MAD (110 atoms): 275 s on 16 vCPUs (AMD EPYC).", "a search for a step's saddles with the learned potential PET-MAD (110 atoms): 784 s on 16 vCPUs (AMD EPYC).", "rev-vdW-DF2 search for a saddle and its ends in our DFT code, with the learned potential PET-MAD choosing the steps (110 atoms): 868 s on 16 vCPUs (AMD EPYC).", "rev-vdW-DF2 relaxation of a slab in our DFT code (96 atoms): 58 s on 16 vCPUs (AMD EPYC).", "rev-vdW-DF2 single point on a slab in our DFT code, with a search for lower electronic states, 3 runs (96 to 110 atoms): 30 to 457 s each on 16 vCPUs (AMD EPYC).", "r²SCAN+rVV10 single point on a slab in our DFT code, with a search for lower electronic states, 2 runs (96 to 110 atoms): 206 to 245 s each on 16 vCPUs (AMD EPYC).", "optB88-vdW single point on a slab in our DFT code, with a search for lower electronic states, 2 runs (96 to 110 atoms): 52 to 65 s each on 16 vCPUs (AMD EPYC).", "RPBE single point on a slab in our DFT code, with a search for lower electronic states, 2 runs (96 to 110 atoms): 39 to 55 s each on 16 vCPUs (AMD EPYC).", "rev-vdW-DF2 force constants of an adsorbate by finite differences in our DFT code, 3 runs (110 atoms): 498 to 602 s each on 16 vCPUs (AMD EPYC)."]}